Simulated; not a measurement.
{"step": "Si3H8* → SiH3SiH2* + SiH3*", "covered_by": "CH3*, 14 in the cell, or 10.3 a nm²", "face": "C54-TiSi₂(111)", "about": "Part of a network of reactions for the thermal atomic layer deposition of TiSi2 on itself. The slab was cut from the crystal at rev-vdW-DF2's lattice (a = 4.805, b = 8.267, c = 8.541 Å), and is 6.9 Å thick, with its lowest 42% of atoms held and Si outermost. In rev-vdW-DF2 it had the lowest surface energy of 26 endings of 9 low-index faces that aren't polar, each in its smallest cell, at chemical potentials midway between those of the film's equilibria with its two neighbouring solids. In rev-vdW-DF2's tests of this slab with Cl, CO and an adatom, a finer k-mesh than the energies' moved an energy of adsorption by up to 0.01 eV (1.1%), a wider cell (where the site was the same) by 0.006 eV (0.5%), and more held layers by 0.04 eV (3.5%), where the percentages are of those energies' mean size. The film is taken to be this form of the crystal, though it may grow in another, or be amorphous.", "method": "Plane-wave PAW DFT in our DFT code. rev-vdW-DF2 made the structures and vibrations, from starts that learned potentials proposed, and r²SCAN+rVV10, optB88-vdW and RPBE are single points on those structures. optB88-vdW is close kin to rev-vdW-DF2, so their agreement shows little. RPBE has no dispersion, so it binds large fragments too weakly, to the slab and to each other. A star marks what is adsorbed. Energies are electronic, with no zero-point energy unless they say so. PET-MAD ran with D3 dispersion. The slab is Ti24Si48, with its lowest 30 atoms held, in a cell of 1.36 nm² by 27.5 Å, with a dipole correction. Its k-mesh is 2×2 shifted for structures and 3×3 for energies, which are extrapolated from a Gaussian smearing of 0.2 eV. Each energy had a search for lower electronic states. rev-vdW-DF2's also tested for a magnet, and the other methods have spin only where it found one. In a bond or a structure the slab's atoms are marked (s) and the layer's (l), and z is from the slab's highest atom under the layer alone. Atoms count as bonded within 1.22 times the sum of their covalent radii plus 0.1 Å, and hollows of different stacking aren't told apart. Wavenumbers are with the slab held still, so by the reduced mass the stretch of a bond to one of its atoms is too low, by up to about half where that atom is much the lighter. The layer is held still too, so the stretch of a heavy atom's bond to one of its light atoms can be several times too low. The layer's copies are spectators, and whatever the equation names is added to them. Every structure has that same count, which stay whole on the slab but are arranged anew, and its energy is taken against the layer alone, as its own search arranged it, which needn't be the lowest way. What is added can squeeze the spectators into the rest of a small cell, which can cost more than on a wide face at this coverage. Only a metal atom that is added, bare or in a complex, may bond to spectators, and not if one of its ligands is their like. Any other bond to one counts as another species, and so as another step. Whether such a layer would form, or last at a process's temperature, isn't tested here. Each reactant and product is at its lowest found, in a cell of its own with the whole layer. But Si3H8* was sought by landing the free molecule, so a lower form may lie behind a barrier. A path may pass through such a form, and the values still count from the given one.", "the_layer_alone_in_rev-vdW-DF2": {"copies_by_their_bonds": {"C to 1 Si": 9, "C to 1 Si and 1 Ti; H to 1 Ti": 3, "C to 1 Si and 1 Ti": 1, "C to 1 Si and 2 Ti; H to 1 Ti (×2)": 1}, "it_rebuilds_the_face": "It moves atoms of the slab by up to about 1.6 Å."}, "search": "The learned potential PET-MAD began 36 scans and 80 guesses with the bonds half made, tried tops in 144 further arrangements of the spectators, and refined the lowest. DFT tried 2 of its lowest paths, and a lower one may exist. Moves between sites, of the spectators too, are taken to be faster than the step.", "known_errors": ["Against 15 barriers of small molecules on Ru, Rh, Ir and NiAl, derived from measurements (three are those of functionals that match molecular beams, one of them RPBE), the mean absolute error was 0.41 eV (46% of the mean size) in rev-vdW-DF2, 0.50 (55%) in r²SCAN+rVV10, 0.35 (39%) in optB88-vdW and 0.16 (18%) in RPBE. On average rev-vdW-DF2 put the 7 from the gas 0.56 eV (77%) too low, the 5 splittings on the surface 0.29 eV (31%) too low and the 3 recombinations 0.28 eV (22%) too high. In rev-vdW-DF2, 29 differences between them of over 0.2 eV (0.87 on average) were 58% off, and 86% had the right sign. So rev-vdW-DF2 missed our pass mark (0.2 eV and 25%, with differences under 50% off and 85% right in sign). RPBE met it. Trends between faces are barely tested. No measured case had a halogen, a precursor or a large ligand, or was on Mo or a silicide.", "That check is of clean faces. Among spectators only two values were checked, water's binding among O on Ru and CO's barrier to burning among O on Rh (with 0.44 of a layer, against the measured 0.5), and the mean absolute error was 0.18 eV (20% of the mean size) in rev-vdW-DF2, 0.33 (37%) in r²SCAN+rVV10, 0.18 (21%) in optB88-vdW and 0.27 (30%) in RPBE. These are too few for a pass.", "A lower arrangement may exist. A fragment that is no step's reactant has seldom had such a start.", "Of 161 random states and tops on covered faces, a search twice as long from another seed found one lower by over 0.1 eV for 29 (18%), by 1.12 eV at most, and only a higher one for 25. It found one for 1 of the 2 that had none.", "In 14 random cases with no spin in the narrower cells, VASP's r²SCAN+rVV10 gave the saddles' heights over their two ends within 0.008 eV of this program's on average (1.0% of their mean size), and 0.04 eV at worst."], "outcome": "On the lowest proposed path DFT couldn't converge this step's saddle, so the barrier is only an estimate, which may be too high or too low. The top is no stationary point: DFT relaxed it with its reacting coordinates held where PET-MAD's path was highest, and with springs on any other bond within the adsorbate that was about to part. Its distances from the slab were held too, as a first relaxation slid away from that point or was otherwise unsound. ", "top_above_the_reactants_eV": {"clean": {"rev-vdW-DF2": 0.29, "r²SCAN+rVV10": 0.34, "optB88-vdW": 0.31, "RPBE": 0.31}}, "top_above_the_free_molecule_eV": {"clean": {"rev-vdW-DF2": -0.51, "r²SCAN+rVV10": -0.48, "optB88-vdW": -0.39, "RPBE": 0.73}}, "top_above_the_products_eV": {"clean": {"rev-vdW-DF2": 0.59, "r²SCAN+rVV10": 0.66, "optB88-vdW": 0.63, "RPBE": 0.79}}, "reaction_energy_eV": {"covered": {"r²SCAN+rVV10": 1.32, "optB88-vdW": 1.44, "RPBE": 2.29, "signs": "agree"}, "clean": {"rev-vdW-DF2": -0.29, "r²SCAN+rVV10": -0.32, "optB88-vdW": -0.32, "RPBE": -0.48}}, "in_rev-vdW-DF2": {"apart": {"Si3H8*": "it lies clear of the slab", "SiH3SiH2*": "Si to 1 Si and 1 Ti; H to 1 Ti", "SiH3*": "Si to 1 Si and 1 Ti; H to 1 Ti"}, "at_the_top": {"bonds_to_the_slab_Å": "none, and the nearest contact is 4.32 Å", "own_bonds_Å": {"Si1–H2": 1.5, "Si1–H3": 1.5, "Si1–H4": 1.5, "Si1–Si5": 2.37, "Si5–H6": 1.6, "Si5–H7": 1.52, "Si8–H9": 1.49, "Si8–H10": 1.49, "Si8–H11": 1.5}, "bader_charge_e": -0.27, "bader_charges_e": {"Si1": 1.8, "Si5": 1.08, "Si8": 1.98}, "work_function_eV": {"the_layer_alone": 3.66, "with_it": 4.5}, "moment_of_the_cell_μB": 0.41, "wavenumbers_cm-1": "158i 44 54 66 81 85 93 115 144 199 229 250 338 391 408 466 518 661 698 843 876 905 919 923 926 1380 2030 2105 2110 2113 2126 2156 2170", "to_the_nearest_spectators_Å": ["H10–H(l) 2.32", "H4–H(l) 2.58", "H10–H(l) 2.63"], "structure_Å": "Si1 0.00 0.00 4.66; H2 0.15 0.14 6.14; H3 -1.45 -0.30 4.39; H4 0.25 1.36 4.08; Si5 1.40 -1.61 3.63; H6 0.50 -2.93 3.50; H7 2.39 -1.95 4.73; Si8 -0.91 -4.92 4.05; H9 -2.29 -4.41 4.30; H10 -0.95 -6.05 3.07; H11 -0.31 -5.42 5.32; H(l) 0.34 -7.53 1.83; H(l) 0.42 2.76 1.92; H(l) -2.36 -7.75 1.65"}}, "notes": ["Si3H8* is bound differently on the clean face (Si to 1 Si and 1 Ti; H to 1 Si and 1 Ti; H to 1 Ti), so the two faces' values are of unlike states.", "The top's structure and vibrations were found without spin. Its single point has spin, which lowers it by 0.03 eV in rev-vdW-DF2.", "The two faces' tops are bound in unlike ways, so their difference includes a change of path.", "In RPBE the reactant lies above the free molecule at this structure, so barriers and rates from that state mean little there."], "doubts": ["Some of these results are doubtful; see the notes after them."], "notes_on_the_results": {"doubts": ["Si3H8*, with the layer, moves an atom of the slab by about 1.64 Å, so it doesn't simply lie on the face as that was cut.", "On PET-MAD 38 of 112 starts of Si3H8* broke up, so it may split where it reaches the slab, as most of those starts put it in a ready hole in the layer. Its state is only the lowest that stayed whole.", "In rev-vdW-DF2 2 of 5 starts of Si3H8* on the clean face didn't stay as they were. The lowest of those became SiH3SiHSiH3* + H*, 0.03 eV above the given state, which may be short-lived.", "On PET-MAD 20 of 112 starts of Si3H8* on the clean face broke up, so it may split as it lands. Its state is only the lowest that stayed whole.", "SiH3SiH2*, with the layer, moves an atom of the slab by about 2.04 Å, so it doesn't simply lie on the face as that was cut.", "In rev-vdW-DF2 2 of 5 starts of SiH3SiH2* didn't stay as they were. The lowest of those moved an atom of the surface by 2.4 Å, 0.44 eV below the given state, which may be short-lived.", "SiH3*, with the layer, moves an atom of the slab by about 1.89 Å, so it doesn't simply lie on the face as that was cut.", "The top, with the layer, moves an atom of the slab by about 1.63 Å, so it doesn't simply lie on the face as that was cut."]}, "run_times": ["a search for a fragment's layers with the learned potential PET-MAD (168 atoms): 6,295 s on 16 vCPUs (AMD EPYC).", "anneals by molecular dynamics, and relaxations with a learned potential, and not DFT (128 atoms): 128 s on one shared H100.", "relaxations with a learned potential, and not DFT (128 atoms): 2 s on one shared H100.", "rev-vdW-DF2 relaxation of a slab in our DFT code, 4 runs (128 atoms): 101 to 223 s each on 16 vCPUs (AMD EPYC).", "rev-vdW-DF2 single point on a slab in our DFT code, with a search for lower electronic states, 4 runs (128 to 139 atoms): 39 to 502 s each on 16 vCPUs (AMD EPYC, Intel Xeon).", "a search for a fragment's poses with the learned potential PET-MAD (83 atoms): 1,193 s on 16 vCPUs (AMD EPYC).", "a search for a step's saddles with the learned potential PET-MAD, 2 runs (83 to 139 atoms): 1,374 to 5,338 s each on 16 vCPUs (AMD EPYC).", "a search for a fragment's poses among spectators with the learned potential PET-MAD (139 atoms): 1,137 s on 16 vCPUs (Intel Xeon).", "rev-vdW-DF2 search for a saddle and its ends in our DFT code, with the learned potential PET-MAD choosing the steps (139 atoms): 1,864 s on 16 vCPUs (AMD EPYC).", "r²SCAN+rVV10 single point on a slab in our DFT code, with a search for lower electronic states (128 atoms): 388 s on 16 vCPUs (Intel Xeon).", "optB88-vdW single point on a slab in our DFT code, with a search for lower electronic states (128 atoms): 56 s on 16 vCPUs (AMD EPYC).", "RPBE single point on a slab in our DFT code, with a search for lower electronic states (128 atoms): 42 s on 16 vCPUs (AMD EPYC).", "rev-vdW-DF2 relaxation of a held top in our DFT code, with the learned potential PET-MAD choosing the steps (139 atoms): 259 s on 16 vCPUs (Intel Xeon).", "r²SCAN+rVV10 single point on a slab in our DFT code, with a search for lower electronic states (139 atoms): 293 s on 32 vCPUs (AMD EPYC).", "optB88-vdW single point on a slab in our DFT code, with a search for lower electronic states (139 atoms): 130 s on 32 vCPUs (AMD EPYC).", "RPBE single point on a slab in our DFT code, with a search for lower electronic states (139 atoms): 267 s on 32 vCPUs (Intel Xeon).", "rev-vdW-DF2 force constants of an adsorbate by finite differences in our DFT code, 2 runs (139 atoms): 435 to 1,879 s each on 16 vCPUs (AMD EPYC, Intel Xeon)."]}